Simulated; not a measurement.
{"formula": "Sc5Mg2Ni2Au", "space_group": "P4/mbm", "property": "plasma frequency and Fermi velocity", "method": {"name": "r²SCAN", "program": "The DFT code and BoltzTraP2 26.3.1", "known_error": "In our tests on 28 metals, its plasma frequencies missed the measured ones by 13% in the median and were mostly too high, most of all in the magnets Fe and FeSn, at 1.7 and 2.6 times the measured."}, "notes": ["BoltzTraP2 interpolated the bands from 381 irreducible k-points. The sums over the Fermi surface are at 300 K, without spin–orbit coupling. The plasma frequency is Drude's, unscreened. All electrons are taken to have one mean free path λ, which isn't calculated. Correlations that make electrons heavier are left out."], "values": {"plasma_frequency_eV": 2.78, "rms_fermi_velocity_1e5_m_per_s": 3.07, "resistivity_times_mean_free_path_1e-16_ohm_m2": 22.3, "lowest_plasma_frequency_eV": 2.24, "highest_plasma_frequency_eV": 3.63, "resistivity_times_mean_free_path_along_best_axis_1e-16_ohm_m2": 15.4, "resistivity_times_mean_free_path_along_worst_axis_1e-16_ohm_m2": 28.7}, "structure": {"cell": {"a": 11.009, "c": 3.31}, "sites": [["Sc", "2c", 0, 0.5, 0.5], ["Sc", "8j", 0.0711, 0.2043, 0.5], ["Mg", "4g", 0.1741, 0.6741, 0], ["Ni", "4g", 0.3697, 0.8697, 0], ["Au", "2a", 0, 0, 0]], "relaxed_in": "r²SCAN", "starting_structure": "a calculated one from the Alexandria database"}, "ground_state": {"method": "r²SCAN", "program": "dft", "energy_above_hull_meV_per_atom": 16, "magnetic_order": "none"}, "notes_on_the_results": {"notes": ["The plasma frequency is 2.24 eV in the ab plane and 3.63 along c, with a root mean square of 2.78. On their own k-mesh, these sums have 0.63 states per eV and atom at the Fermi level.", "The resistivity times λ is 28.7 × 10⁻¹⁶ Ω m² in the ab plane and 15.4 along c, with a harmonic mean of 22.3."]}, "run_times": {"this_property": ["r²SCAN single point with band energies, 7 runs (20 atoms, 108 k-points): from 19 s (bands at 159 k-points) to 2.6 min (bands at 320 k-points) on 16 vCPUs, summing to 6.5 min.", "BoltzTraP2, band interpolation and Boltzmann transport, 4 runs (20 atoms, 14 bands): from 6 s (33 irreducible k-points) to 9 s (159 irreducible k-points) on 4 vCPUs (AMD EPYC), summing to 29 s.", "Together these used 1.8 vCPU-hours."]}}